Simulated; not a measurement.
{"formula": "C15H8N2OS", "space_group": "P2_1", "property": "relaxed structure and formation energy", "method": {"name": "r²SCAN+rVV10", "program": "dft", "known_error": "On molecular and organic crystals with hydrogen in our tests, none with a Hubbard U, it put 14 formation energies 0.1 eV per atom below their measured enthalpies, and made volumes 5% too small, on average. Its competing phases and elements may have used any of our builds. Put on one zero, their energies agreed within 0.13 meV per atom in nine of ten, but about one magnetic run in fifty ended in another state."}, "notes": ["The hull is built from a list of measured and predicted phases of these elements, in the same method. Most of those were relaxed by a learned potential and then loosely by DFT, which in a few left the potential's cell as it was.", "The formation energy leaves out zero-point energy, which matters with so much hydrogen.", "The cohesive energy is relative to free atoms, and not to free molecules.", "An organic compound can lie far above the hull and still keep, since its bonds change only over high barriers.", "The groups are judged by their atoms' distances, and leave out bonds to metals.", "A label such as C1 counts that element's sites, in the structure's order.", "The formation energy is relative to graphite, H₂ molecules, O₂ molecules, N₂ molecules and orthorhombic S₈.", "Our list of phases has no other structure of this formula, so none was compared."], "caution": "Some of these results are doubtful; see the notes after them.", "values": {"formation_energy_eV_per_atom": 0.03, "energy_above_hull_meV_per_atom": 273, "cohesive_energy_eV_per_atom": 5.52, "band_gap_eV": 1.99, "gap_is_direct": false, "least_direct_gap_eV": 2.19, "density_g_per_cm3": 1.5, "volume_Å3_per_atom": 10.82, "magnetic_order": "none", "covalent_groups_of_non_metals_per_formula_unit": {"C15H8N2OS": 1}, "dimensions_of_bonding": 0, "is_polar": true, "nearest_neighbours_Å": {"C–H": 1.08, "C–N": 1.16, "C–O": 1.23, "C–C": 1.38, "C–S": 1.72}, "neighbours": {"C1, C2, C4, C5, C7, C9, C11 and C14": "1 H at 1.08 to 1.09 Å and 2 C at 1.38 to 1.40 Å (C–C–C 118 to 121°)", "C3": "1 N at 1.16 Å and 1 C at 1.42 Å (N–C–C 179°)", "C6 and C12": "3 C at 1.40 to 1.48 Å", "C8": "1 N at 1.37 Å and 2 C at 1.40 and 1.42 Å", "C10": "2 C at 1.39 and 1.42 Å (121° apart) and 1 S at 1.72 Å", "C13": "1 N at 1.31 Å, 1 C at 1.47 Å (N–C–C 127°) and 1 S at 1.75 Å", "C15": "1 O at 1.23 Å and 2 C at 1.47 and 1.48 Å", "H1, H2, H3, H4, H5, H6, H7 and H8": "1 C at 1.08 to 1.09 Å", "O": "1 C at 1.23 Å", "N1": "1 C at 1.16 Å", "N2": "2 C at 1.31 and 1.37 Å (110° apart)", "S": "2 C at 1.72 and 1.75 Å (89° apart)"}, "lowest_mixture_of_other_formulas": [{"formula": "C", "share_of_atoms": 0.556}, {"formula": "(NH4)2S", "space_group": "Fm-3m", "share_of_atoms": 0.306, "formation_energy_eV_per_atom": -0.377, "structure_is_from": "OQMD"}, {"formula": "(NH4)2SO4", "space_group": "Pna2_1", "share_of_atoms": 0.139, "formation_energy_eV_per_atom": -0.92, "structure_is_from": "the Materials Project"}], "energy_above_that_mixture_meV_per_atom": 273}, "structure": {"cell": {"a": 11.718, "b": 3.727, "c": 13.977, "beta": 106.89}, "sites": [["C", "2a", 0.0986, 0, 0.3494], ["C", "2a", 0.1075, 0.0498, 0.4491], ["C", "2a", 0.14, 0.6111, 0.0411], ["C", "2a", 0.1435, 0.688, 0.8689], ["C", "2a", 0.1886, 0.1195, 0.3091], ["C", "2a", 0.2008, 0.5788, 0.9669], ["C", "2a", 0.2031, 0.6634, 0.7969], ["C", "2a", 0.2094, 0.2192, 0.5104], ["C", "2a", 0.2902, 0.2866, 0.3679], ["C", "2a", 0.3008, 0.3319, 0.4691], ["C", "2a", 0.3178, 0.4459, 0.9934], ["C", "2a", 0.3204, 0.5382, 0.8231], ["C", "2a", 0.3354, 0.4366, 0.6465], ["C", "2a", 0.3771, 0.4312, 0.9212], ["C", "2a", 0.3921, 0.5389, 0.7513], ["H", "2a", 0.022, 0.8612, 0.3013], ["H", "2a", 0.0389, 0.9565, 0.4809], ["H", "2a", 0.0537, 0.7942, 0.851], ["H", "2a", 0.1605, 0.7529, 0.7212], ["H", "2a", 0.1782, 0.0763, 0.2306], ["H", "2a", 0.3588, 0.3778, 0.3358], ["H", "2a", 0.3612, 0.3598, 0.0695], ["H", "2a", 0.4682, 0.3352, 0.9396], ["O", "2a", 0.4979, 0.6228, 0.7781], ["N", "2a", 0.091, 0.6425, 0.1015], ["N", "2a", 0.2312, 0.2855, 0.6105], ["S", "2a", 0.4171, 0.5106, 0.562]], "relaxed_in": "r²SCAN+rVV10", "before_relaxation": {"source": "a measured one from the Crystallography Open Database", "space_group": "P2_1", "cell": {"a": 11.853, "b": 3.803, "c": 14.032, "beta": 106.48}, "sites": [["C", "2a", 0.1009, 0, 0.3554], ["C", "2a", 0.1117, 0.0482, 0.4553], ["C", "2a", 0.1402, 0.6104, 0.0421], ["C", "2a", 0.1462, 0.6901, 0.8701], ["C", "2a", 0.1882, 0.1183, 0.3134], ["C", "2a", 0.2019, 0.5807, 0.9672], ["C", "2a", 0.2063, 0.6668, 0.7984], ["C", "2a", 0.2127, 0.2171, 0.5142], ["C", "2a", 0.2893, 0.2829, 0.3702], ["C", "2a", 0.3013, 0.3295, 0.4717], ["C", "2a", 0.3172, 0.4499, 0.9935], ["C", "2a", 0.322, 0.5431, 0.8244], ["C", "2a", 0.3382, 0.4361, 0.6479], ["C", "2a", 0.3767, 0.4356, 0.9217], ["C", "2a", 0.3937, 0.5424, 0.7529], ["H", "2a", 0.0333, 0.8848, 0.3146], ["H", "2a", 0.0521, 0.9688, 0.4833], ["H", "2a", 0.0682, 0.7794, 0.8533], ["H", "2a", 0.1687, 0.7349, 0.7318], ["H", "2a", 0.1778, 0.0849, 0.2443], ["H", "2a", 0.3484, 0.3614, 0.3415], ["H", "2a", 0.3538, 0.3723, 0.0594], ["H", "2a", 0.4554, 0.352, 0.9388], ["O", "2a", 0.4975, 0.6255, 0.7784], ["N", "2a", 0.0921, 0.6373, 0.1017], ["N", "2a", 0.2357, 0.2841, 0.6152], ["S", "2a", 0.4165, 0.5113, 0.5622]]}}, "measured": ["Measured at 100 K: a = 11.853 Å, b = 3.803 Å, c = 14.032 Å and β = 106.48° (Zhu et al., Organic letters, 2012; COD 1508604). The relaxed volume is 3.7% smaller. In the measured cell, the relaxed fractional coordinates put every atom but H within 0.09 Å of its measured place, and every H within 0.22 Å. A measured place of H is often rough, above all where it was found with X-rays, which hardly see H and put it too near the atom that it is bonded to."], "notes_on_the_results": {"notes": ["DFT reaches this structure both by itself and after a learned potential has taken the relaxation's first steps. No distortion of lower symmetry was looked for, except any that an order of spins or orbitals brings, so the crystal may be unstable against one.", "The strongest bonds, judged by their lengths, form separate C₁₅H₈ON₂S groups, and the shortest contact between those is H–H at 2.21 Å. Between atoms other than H it is C–N at 3.31 Å.", "No moments survive from a start with parallel spins.", "The band gap is indirect, from the zone-boundary point k = (0, 0, 0.5) to the zone-boundary point k = (0, 0.5, 0.5). The least direct gap lies at the zone-boundary point k = (0, 0, 0.5). Here k is in the reciprocal axes of the conventional cell.", "In our tests on crystals of molecules, so narrow a gap in r²SCAN+rVV10 was typically 25 to 40% narrower than HSE06's, which may itself be too narrow."]}, "run_times": {"relaxation_and_ground_state": ["The learned potential PET-MAD, first guess at the structure, which DFT may not use (54 atoms): 45 s on 4 vCPUs (AMD EPYC).", "r²SCAN+rVV10 single point, 2 runs (54 atoms, 18 k-points, spin-polarised): 29 to 30 s each on 16 vCPUs (Intel Xeon).", "r²SCAN+rVV10 relaxation, 4 runs (54 atoms): from 14 s (18 k-points, 2 steps) to 68 s (18 k-points, 13 steps) on 16 vCPUs (Intel Xeon), summing to 2.7 min.", "r²SCAN+rVV10 single point with band energies, 2 runs (54 atoms, 18 k-points): 41 s (bands at 42 k-points) and 42 s (bands at 56 k-points) on 16 vCPUs (Intel Xeon).", "Together these used 85 vCPU-minutes."]}}